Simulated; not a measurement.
{"formula": "C13H14Cl2N2Pb", "space_group": "P2_1/m", "property": "Bader charges", "method": {"name": "r²SCAN+rVV10, with Bader's analysis of the density", "program": "our DFT code", "known_error": "In our tests on over 100 crystals, our DFT code's and VASP's mean charges of an element differed by 0.01 e in the median, and by about 0.3 e at most, in perchlorates, where our DFT code's match a calculation with all the electrons."}, "notes": ["Sites are numbered by element in the order of the structure's list, and are given only where an element's atoms differ by 0.05 e or more.", "A Bader charge is not an oxidation state: in a salt it's usually smaller, and in an alloy it also counts how the atoms share the space.", "Our own script averages the atoms' charges, and gives any maximum of the density on a bond between two like atoms of a non-metal or metalloid to those atoms.", "The values leave out spin–orbit coupling.", "The remaining notes are on the crystal's structure and ground state.", "Without spin–orbit coupling, the gap in r²SCAN+rVV10 of a halide of Tl or Pb is typically about 10% too narrow."], "caution": "The crystal's structure or ground state is in some doubt; see the notes after the results.", "structure": {"cell": {"a": 4.168, "b": 15.192, "c": 11.113, "beta": 101.97}, "sites": [["N", "4f", 0.1415, 0.0779, 0.2365], ["H", "2e", 0.0789, 0.25, 0.8318], ["H", "2e", 0.9031, 0.25, 0.672], ["H", "4f", 0.0919, 0.5747, 0.9456], ["H", "4f", 0.1002, 0.5753, 0.4515], ["H", "4f", 0.3861, 0.1702, 0.6299], ["H", "4f", 0.3612, 0.0706, 0.9309], ["H", "4f", 0.3535, 0.0701, 0.4209], ["H", "4f", 0.5637, 0.1695, 0.7892], ["Pb", "2e", 0.2553, 0.25, 0.2272], ["C", "2e", 0.1342, 0.25, 0.7396], ["C", "4f", 0.0521, 0.5387, 0.8595], ["C", "4f", 0.0533, 0.544, 0.3617], ["C", "4f", 0.158, 0.0838, 0.7371], ["C", "4f", 0.2033, 0.0415, 0.8507], ["C", "4f", 0.1953, 0.0362, 0.3448], ["C", "4f", 0.3316, 0.1678, 0.7221], ["Cl", "2e", 0.6672, 0.25, 0.0407], ["Cl", "2e", 0.8634, 0.25, 0.4124]], "relaxed_in": "r²SCAN+rVV10", "starting_structure": "a measured one from the Crystallography Open Database"}, "values": {"mean_charges_e": {"N": -1.34, "H": 0.05, "Pb": 1.33, "C": 0.16, "Cl": -0.71}, "charges_of_unlike_sites_e": {"H1": 0.03, "H2": 0.02, "H3": 0.08, "H4": 0.07, "H5": 0.02, "H6": 0.07, "H7": 0.06, "H8": 0.03, "C1": 0.03, "C2": 0.53, "C3": -0.04, "C4": -0.01, "C5": -0.04, "C6": 0.54, "C7": 0.03}, "mean_basin_volumes_Å3": {"N": 15.5, "H": 6.5, "Pb": 24.5, "C": 9.8, "Cl": 35.1}}, "ground_state": {"method": "r²SCAN+rVV10", "program": "our DFT code", "energy_above_hull_meV_per_atom": 153, "magnetic_order": "none"}, "notes_on_the_results": {"notes": ["The remaining notes are on the crystal's structure and ground state.", "The crystal's relaxation moved far from the starting structure.", "Its volume ends 6% smaller than in the measured structure from which it began. The calculation leaves out thermal and zero-point expansion."]}, "run_times": {"this_property": ["Our DFT code, r²SCAN+rVV10 single point with Bader charges (64 atoms, 60 k-points): 35 s on 16 vCPUs (AMD EPYC)."]}}